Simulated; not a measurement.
{"formula": "Lu2OsAg", "space_group": "Fm-3m", "property": "plasma frequency and Fermi velocity", "method": {"name": "r²SCAN", "program": "The DFT code and BoltzTraP2 26.3.1", "known_error": "In our tests on 28 metals, its plasma frequencies missed the measured ones by 13% in the median and were mostly too high, most of all in the magnets Fe and FeSn, at 1.7 and 2.6 times the measured."}, "notes": ["BoltzTraP2 interpolated the bands from 220 irreducible k-points. The sums over the Fermi surface are at 300 K, without spin–orbit coupling. The plasma frequency is Drude's, unscreened. All electrons are taken to have one mean free path λ, which isn't calculated. Correlations that make electrons heavier are left out."], "values": {"plasma_frequency_eV": 5.32, "rms_fermi_velocity_1e5_m_per_s": 6.41, "resistivity_times_mean_free_path_1e-16_ohm_m2": 11.4}, "structure": {"cell": {"a": 6.813}, "sites": [["Lu", "8c", 0.25, 0.25, 0.25], ["Os", "4a", 0, 0, 0], ["Ag", "4b", 0.5, 0.5, 0.5]], "relaxed_in": "r²SCAN", "starting_structure": "a calculated one from the Materials Project"}, "ground_state": {"method": "r²SCAN", "program": "dft", "energy_above_hull_meV_per_atom": 54, "magnetic_order": "none"}, "notes_on_the_results": {"notes": ["On their own k-mesh, these sums have 0.52 states per eV and atom at the Fermi level.", "The remaining notes are on the crystal's structure and ground state.", "The crystal lies 54 meV per atom above another structure of this formula, one from Alexandria in space group P4/mmm."]}, "run_times": {"this_property": ["r²SCAN single point with band energies, 5 runs (4 atoms, 8×8×8 k-mesh): from 9 s (bands at 45 k-points) to 24 s (bands at 320 k-points) on 4 vCPUs (Intel Xeon), summing to 76 s.", "BoltzTraP2, band interpolation and Boltzmann transport, 3 runs (4 atoms, 2 bands): from 7 s (45 irreducible k-points) to 8 s (220 irreducible k-points) on 4 vCPUs (Intel Xeon), summing to 22 s.", "Together these used 6.5 vCPU-minutes."]}}